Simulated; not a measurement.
{"formula": "VCr2PtN", "space_group": "P4/mmm", "property": "plasma frequency and Fermi velocity", "method": {"name": "r²SCAN", "program": "The DFT code and BoltzTraP2 26.3.1", "known_error": "In our tests on 28 metals, its plasma frequencies missed the measured ones by 13% in the median and were mostly too high, most of all in the magnets Fe and FeSn, at 1.7 and 2.6 times the measured."}, "notes": ["BoltzTraP2 interpolated the bands from 539 irreducible k-points. The sums over the Fermi surface are at 300 K, without spin–orbit coupling. The plasma frequency is Drude's, unscreened. All electrons are taken to have one mean free path λ, which isn't calculated. Correlations that make electrons heavier are left out.", "These are the figures of the magnetic order that is given, and can change much with that order.", "The remaining notes are on the crystal's structure and ground state.", "r²SCAN can give a metal moments that are too large, or that the real one lacks, and can choose the wrong order.", "r²SCAN puts the magnetic metals Cr, Fe and Co too low in energy beside many of their compounds, so this crystal's energy above the hull may be too high."], "structure": {"cell": {"a": 3.918, "c": 3.924}, "sites": [["V", "1a", 0, 0, 0], ["Cr", "2e", 0, 0.5, 0.5], ["Pt", "1c", 0.5, 0.5, 0], ["N", "1b", 0, 0, 0.5]], "relaxed_in": "r²SCAN", "starting_structure": "a calculated one from the Open Quantum Materials Database"}, "values": {"plasma_frequency_eV": 4.15, "rms_fermi_velocity_1e5_m_per_s": 3.83, "resistivity_times_mean_free_path_1e-16_ohm_m2": 12.1, "lowest_plasma_frequency_eV": 4.13, "highest_plasma_frequency_eV": 4.16, "resistivity_times_mean_free_path_along_best_axis_1e-16_ohm_m2": 10.5, "resistivity_times_mean_free_path_along_worst_axis_1e-16_ohm_m2": 13.0}, "ground_state": {"method": "r²SCAN", "program": "dft", "energy_above_hull_meV_per_atom": 81, "magnetic_order": "antiferromagnetic"}, "notes_on_the_results": {"notes": ["The plasma frequency is 4.16 eV in the ab plane and 4.13 along c, with a root mean square of 4.15. On their own k-mesh, these sums have 0.54 states per eV and atom at the Fermi level.", "The resistivity times λ is 13.0 × 10⁻¹⁶ Ω m² in the ab plane and 10.5 along c, with a harmonic mean of 12.1."]}, "run_times": {"this_property": ["r²SCAN single point with band energies, 3 runs (5 atoms, 1,458 k-points, spin-polarised): from 16 s (bands at 320 k-points) to 19 s (bands at 221 k-points) on 16 vCPUs (Intel Xeon), summing to 53 s.", "BoltzTraP2, band interpolation and Boltzmann transport, 2 runs (5 atoms): 10 s (10 bands, 221 irreducible k-points) and 10 s (8 bands, 539 irreducible k-points) on 4 vCPUs (AMD EPYC).", "Together these used 15 vCPU-minutes."]}}